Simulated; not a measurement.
{"formula": "Ce2PdSi3", "space_group": "P6/mmm", "property": "electric field gradients and quadrupole couplings", "method": {"name": "r²SCAN", "program": "our DFT code", "known_error": "In our tests on 74 crystals, none a known magnet or with a U, 83 quadrupole couplings lay typically 10% from the measured ones, but small ones can be far off, and in four salts with nearly degenerate d orbitals Fe's Mössbauer splittings were mostly 1.6 to 3 times too large."}, "notes": ["The gradients are for atoms at rest. Vzz is the tensor's principal value of largest size. A coupling is the size of eQVzz/h, for the isotope's tabulated quadrupole moment Q (Stone, IAEA, INDC(NDS)-0833, 2021). A site's number counts its element's sites in the structure's order.", "Spin–orbit coupling is left out, which can move the gradients at and beside Ce. In our tests it moved some heavy elements' by next to nothing, and Bi's in Bi₂Se₃ by over half.", "The gradient at Pd is what is left of large parts that cancel. In our repeats of gradients over 0.3 × 10²¹ V/m² that passed our other checks, our DFT code's and VASP's sizes differed by over a quarter at 3 of 36 sites of Pd and 12 of 55 of Pt.", "The gradients are those of the magnetic state, whose order, uneven filling of the orbitals or slight distortion can give a site a gradient or an asymmetry that the structure's symmetry forbids. Where it makes a site's atoms differ, the largest is given. An NQR line leaves out the hyperfine field of that order, which would split it.", "The remaining notes are on the crystal's structure and ground state.", "r²SCAN leaves the 4f electron of trivalent Ce at the Fermi level, which can make an insulator a metal. A partly filled 4f shell has several states in r²SCAN, and a calculation can end in one that is up to 0.1 eV per atom above the lowest.", "r²SCAN can give a metal moments that are too large, or that the real one lacks, and can choose the wrong order."], "caution": "Some of these results are doubtful; see the notes after them.", "values": {"sites": {"Ce1": {"Vzz_1e21_V_per_m2": null}, "Ce2": {"Vzz_1e21_V_per_m2": null}, "Pd": {"Vzz_1e21_V_per_m2": 12.2, "asymmetry": 0.0, "Vzz_axis": "along c", "isotope": "105Pd", "quadrupole_coupling_size_MHz": 194, "highest_NQR_line_MHz": 58.3}, "Si": {"Vzz_1e21_V_per_m2": 2.01, "asymmetry": 0.07}}}, "structure": {"cell": {"a": 8.249, "c": 4.281}, "sites": [["Ce", "1a", 0, 0, 0], ["Ce", "3f", 0.5, 0, 0], ["Pd", "2d", "1/3", "2/3", 0.5], ["Si", "6m", 0.1647, 0.3294, 0.5]], "relaxed_in": "r²SCAN", "starting_structure": "a calculated one, made by putting other elements into a structure from the Materials Project or the Crystallography Open Database and relaxing it with the learned potential PET-OMat"}, "ground_state": {"method": "r²SCAN", "program": "our DFT code", "energy_above_hull_meV_per_atom": 0, "magnetic_order": "antiferromagnetic"}, "notes_on_the_results": {"notes": ["In 10²¹ V/m², Vzz comes out as −0.44 (asymmetry 0.00) at Ce1 and −4.51 (asymmetry 0.05) at Ce2. That isn't given as a value, since the f shell may be partly filled, and this calculation can't be relied on for which of its orbitals are filled.", "By Löwdin's projections, Pd's d orbitals hold 9.25 electrons, and dxy + dx²−y² − (dxz + dyz)/2 − dz² is −0.09, with z along the axis of Vzz. These counts move charge from anions to cations, so they compare only between sites with like neighbours, and to about 0.03 electron. A positive imbalance makes Vzz more positive, but uneven p orbitals, which aren't counted, often outweigh it.", "At Si, a coarser mesh of k-points may change the gradient by up to a quarter, or by 0.04 × 10²¹ V/m² where it is small.", "The remaining notes are on the crystal's structure and ground state.", "Learned potentials relaxed some other structures of this formula and put them higher, and DFT didn't calculate them, so one may still be lower."]}, "run_times": {"this_property": ["Our DFT code, r²SCAN single point with electric field gradients, 2 runs (24 atoms, spin-polarised): 2.0 min (6×6×6 k-mesh) and 3.2 min (8×8×8 k-mesh) on 16 vCPUs (Intel Xeon).", "Our DFT code, r²SCAN single point (24 atoms, 6×6×6 k-mesh, spin-polarised): 1.9 min on 16 vCPUs (Intel Xeon).", "Together these used 1.9 vCPU-hours."]}}